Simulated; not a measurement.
{"formula": "AgCrO2", "space_group": "R-3m", "property": "refractive index and optical absorption", "method": {"name": "r²SCAN+U by independent particles, moved to HSE06's gap, without excitons, local fields, phonons or spin–orbit coupling", "program": "dft", "known_error": "We have no test on magnets, and in our tests on 54 other crystals with direct gaps over 1.2 eV, it missed the refractive index measured below the gap by 3% on average."}, "notes": ["In a magnet one shift for all transitions is crude, and those within an ion's own shell, which colour many such crystals, are missing.", "The onsets share the error of HSE06's gap. In our tests on 44 magnetic insulators of 3d metals, HSE06 missed the measured gap, mostly an edge of absorption, by 0.7 eV on average, and was usually too wide.", "The remaining notes are on the crystal's structure and ground state.", "In our tests on oxides, the gap in r²SCAN with a U missed measured ones by 0.5 eV on average, and was about as often too wide as too narrow.", "r²SCAN+U can choose the wrong magnetic order, or give one to a crystal that really has none."], "structure": {"cell": {"a": 2.996, "c": 18.547}, "sites": [["Ag", "3a", 0, 0, 0], ["Cr", "3b", 0, 0, 0.5], ["O", "6c", 0, 0, 0.1131]], "relaxed_in": "r²SCAN+U (U = 1 eV on Cr)", "starting_structure": "a measured one from the Crystallography Open Database"}, "values": {"refractive_index_at_long_wavelengths": 2.41, "electronic_permittivity": 5.82, "refractive_index_at_589_nm": 2.54, "refractive_index_at_589_nm_by_polarisation": {"across c": 2.57, "along c": 2.48}, "birefringence_at_long_wavelengths": 0.084, "birefringence_at_589_nm": 0.09, "abbe_number": 15, "onset_of_direct_absorption_at_1_per_μm_eV": 3.76, "onset_above_band_gap_eV": 0.62, "onset_of_direct_absorption_at_10_per_μm_eV": 3.85, "direct_absorption_at_589_nm_per_μm": 0, "efficiency_of_an_ideal_solar_cell_0.5_μm_thick_by_direct_absorption_percent": 0.3}, "ground_state": {"method": "r²SCAN+U", "program": "dft", "energy_above_hull_meV_per_atom": 0, "magnetic_order": "antiferromagnetic"}, "notes_on_the_results": {"notes": ["Every transition is moved up by 1.25 eV, which makes the least direct gap 3.76 eV, as in HSE06. The band gap in HSE06 is 3.14 eV, and without phonons nothing is absorbed between the two.", "The transition across r²SCAN+U's least direct gap is weak: its Kane energy 2|p|²/m is 0.37 eV, as a mean over polarisations (0.12 across c and 0.86 along c). The first transition at that point whose mean Kane energy is 1 eV or more lies 1.30 eV higher. But absorption is strong just above that gap, so the transition across the least direct gap doesn't describe the edge.", "The polarisations' onsets lie close together: their spread, from where one reaches 1 per μm to where all do, is 0.01 eV.", "Up to 11 eV, the mean ε₂, smoothed, has 5 peaks, of which the lowest in energy and the most prominent are 7.0 at 4.4 eV, 7.7 at 4.9 eV, 8.3 at 5.9 eV and 5.4 at 8.8 eV.", "Sunlight (AM1.5G) offers 1.2 mA/cm² above the band gap of 3.14 eV, of which a film 500 nm thick on a mirror, with no reflection at its front, absorbs 0.1 by direct transitions. With only the radiative loss of a perfect absorber with that gap, a film's efficiency would be 0.3%. With so indirect a gap a real film also absorbs with a phonon's help, as silicon does, and could be far more efficient."]}, "run_times": {"this_property": ["HSE06 single point with band energies (8 atoms, 100 k-points, bands at 5 k-points, spin-polarised): 18 min on 16 vCPUs (AMD EPYC).", "r²SCAN+U single point with independent-particle optics, 2 runs (8 atoms, 512 k-points, spin-polarised): 21 s (1 k-point for the optics, 23 empty bands) and 4.1 min (33 empty bands) on 4 vCPUs (AMD EPYC).", "Together these used 5.2 vCPU-hours."]}}